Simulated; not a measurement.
{"formula": "Cs2HgPb", "space_group": "Cmcm", "property": "spin–orbit splittings at the band edges", "method": {"name": "r²SCAN with spin–orbit coupling", "program": "dft", "known_error": "In our tests on 11 semiconductors with no atom heavier than tellurium, r²SCAN's split-off energies were typically 5% under the measured ones (in Carrier and Wei, arXiv:cond-mat/0403409), while its gaps are usually too narrow, and its spin splittings have had only one test against measurement (Sakano et al., arXiv:1205.3005)."}, "notes": ["The bands, and so the gap, were made self-consistent with spin–orbit coupling, with no atom moved.", "The crystal has an inversion, which with time reversal keeps every level twofold, so no band's spins are split.", "Coordinates of k are in the reciprocal axes of the conventional cell.", "The remaining notes are on the crystal's structure and ground state.", "Without spin–orbit coupling, the gap in r²SCAN of a compound of Pb, Bi or Po can be far wider than the real one, as it is in PbTe and Bi₂Te₃."], "structure": {"cell": {"a": 12.171, "b": 8.558, "c": 7.379}, "sites": [["Cs", "8g", 0.1663, 0.3321, 0.25], ["Hg", "4a", 0, 0, 0], ["Pb", "4c", 0, 0.745, 0.25]], "relaxed_in": "r²SCAN", "starting_structure": "a calculated one from the Open Quantum Materials Database"}, "values": {"r²SCAN_gap_without_the_coupling_eV": 0.59, "r²SCAN_gap_with_the_coupling_eV": 0.65, "valence_top_at": "near k = (0, 0.42, 0.38)", "conduction_bottom_at": "near k = (0, 0, 0.08)", "valence_spin_splitting_meV": 0, "valence_spin_splitting_coefficient_α_eV_Å": 0, "conduction_spin_splitting_meV": 0, "conduction_spin_splitting_coefficient_α_eV_Å": 0}, "ground_state": {"method": "r²SCAN", "program": "dft", "energy_above_hull_meV_per_atom": 0, "magnetic_order": "none"}, "notes_on_the_results": {"notes": ["Without the coupling, neither edge is a threefold level that lies clear of the other bands, so no split-off energy is given."]}, "run_times": {"this_property": ["r²SCAN+SOC single point with band energies (8 atoms, 48 k-points, with a search for the band edges over many further k-points): 26 s on 16 vCPUs (Intel Xeon)."]}}